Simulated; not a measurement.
{"material": "amorphous As₁₈Sb₁₁Sn₈Se₆₃", "nominal_atomic_percent": {"As": 18.0, "Sb": 11.0, "Se": 63.0, "Sn": 8.0}, "how_its_cells_were_made": "A learned potential (a NEP) cooled 6 melts of about 100 atoms (starting temperature 1200 K) at 0.7 K/ps, under 0.3 GPa, and another, PET-MAD, annealed them. VASP, in r²SCAN+rVV10 without spin, then relaxed each glass's atoms and volume at 0 K. The melts were cooled under a load, which was chosen to bring six trial glasses near their measured densities. So fast a quench leaves more disorder than a real glass has, and the composition may really crystallise or unmix.", "cell": "Number 4 of 6. One cell's values scatter about the glass's.", "atoms_in_the_cell": {"As": 19, "Sb": 11, "Se": 65, "Sn": 8}, "structure": {"method": "A learned potential's quench, last relaxed in r²SCAN+rVV10 by our DFT code.", "cubic_cell_side_angstrom": 14.571, "positions_angstrom": {"As": [[8.76, 7.85, 11.83], [14.48, 6.61, 8.4], [2.45, 8.89, 7.26], [0.08, 0.69, 13.8], [13.98, 9.07, 0.48], [3.8, 2.09, 4.37], [11.36, 9.86, 6.56], [5.57, 6.6, 3.85], [4.42, 10.21, 3.51], [4.17, 10.75, 9.5], [0.97, 12.69, 3.39], [7.95, 6.17, 3.14], [7.18, 1.8, 0.55], [1.02, 3.33, 2.52], [5.95, 13.42, 8.96], [13.12, 5.81, 11.88], [10.01, 6.21, 5.96], [11.5, 3.92, 9.04], [11.85, 12.57, 10.12]], "Sb": [[11.81, 11.65, 13.67], [1.89, 5.9, 5.08], [1.62, 2.85, 10.81], [9.39, 13.76, 1.38], [11.39, 2.7, 1.12], [5.4, 3.27, 11.16], [9.58, 0.74, 8.29], [4.04, 12.45, 12.68], [2.87, 5.18, 13.08], [10.55, 11.13, 3.62], [6.24, 2.18, 7.5]], "Se": [[0.97, 9.17, 13.21], [12.23, 0.03, 13.8], [14.15, 14.46, 4.38], [9.3, 10.45, 1.45], [3.0, 13.09, 4.61], [9.3, 3.14, 9.4], [2.35, 9.48, 2.41], [0.31, 13.27, 8.45], [9.71, 12.29, 11.26], [13.46, 11.71, 11.68], [5.89, 1.12, 3.51], [5.73, 7.64, 6.05], [2.2, 12.65, 14.49], [12.12, 3.57, 3.45], [11.73, 4.76, 6.8], [13.05, 3.37, 11.86], [9.25, 9.67, 5.4], [2.92, 0.16, 0.79], [8.46, 2.46, 13.2], [7.75, 5.7, 11.51], [8.96, 13.17, 3.83], [3.11, 11.24, 7.4], [12.49, 0.29, 1.61], [11.89, 1.17, 6.78], [8.3, 1.41, 6.13], [3.76, 1.71, 9.9], [4.4, 3.1, 13.56], [7.19, 0.58, 9.99], [13.55, 11.39, 1.01], [11.65, 7.96, 2.88], [4.97, 10.09, 13.29], [8.6, 4.6, 4.85], [3.42, 3.34, 2.3], [0.18, 9.02, 8.17], [6.08, 8.65, 2.71], [7.12, 9.15, 10.63], [7.91, 7.97, 14.12], [14.15, 3.08, 13.96], [11.41, 6.06, 10.22], [9.05, 1.72, 2.25], [12.1, 8.83, 13.43], [7.09, 13.98, 0.1], [0.73, 5.64, 1.74], [10.86, 9.37, 8.85], [4.27, 6.64, 0.12], [0.92, 3.48, 4.92], [0.57, 6.45, 10.74], [8.67, 6.83, 7.95], [4.94, 3.72, 5.67], [2.4, 11.66, 10.86], [0.98, 0.42, 11.63], [7.57, 12.09, 7.62], [6.54, 6.02, 7.56], [3.67, 8.39, 9.25], [4.97, 14.5, 7.03], [10.75, 5.53, 0.01], [3.99, 5.45, 10.75], [14.12, 7.05, 5.2], [2.12, 5.81, 7.69], [0.43, 2.87, 8.49], [11.87, 0.39, 10.7], [0.23, 10.89, 4.87], [5.61, 11.65, 2.01], [11.24, 12.3, 6.62], [6.93, 4.66, 1.54]], "Sn": [[3.13, 8.92, 0.02], [13.14, 5.91, 3.11], [4.46, 13.8, 2.63], [13.72, 12.78, 6.24], [8.34, 4.98, 13.92], [10.31, 8.1, 0.68], [8.75, 10.73, 9.42], [13.49, 0.84, 8.71]]}}, "density": {"method": "The volume that VASP's r²SCAN+rVV10 gave after the learned potential's quench.", "known_error": "It was about 4% under the measured density in 32 chalcogenide glasses and films.", "g_per_cm3": 4.75}, "thermal_conductivity": {"method": "Calculated by the harmonic theory of Allen and Feldman, in r²SCAN+rVV10 without spin, by our plane-wave PAW DFT code. That relaxed the cell's atoms again at its volume, to 0.003 eV/Å, and found its force constants by perturbation theory, at 300 eV and Γ. They were interpolated to 4×4×4 wavevectors, with the long-ranged forces of the Born charges. A mode's diffusivity sums its couplings to the others by the heat flux, and we gave that sum's delta function a Gaussian's standard deviation of 0.34 meV, which is four spacings of the lower half of the modes. The modes have Bose–Einstein statistics, and the structure is frozen at every temperature. Anharmonicity, the long free paths of sound waves, any electrons' heat and a film's interfaces are left out.", "known_error": "It usually reads low, and it failed its check on changes. For about 35 chalcogenide glasses and films at room temperature, it gave a median of about 0.75 of the measured value, and 0.6 to 1.15 for eight in ten. Most bulk selenides read about 0.7, as did Ge₂Sb₂Te₅, the best-measured film, while one laboratory's films and two Te-rich glasses mostly read high. It followed the changes among bulk Ge–Ga–Se glasses, but among like tellurides it did worse than assuming none. Other temperatures are unchecked, and many such glasses soften or crystallise below 600 K.", "at_300_k_w_per_m_k": 0.155, "along_x_y_and_z_at_300_k_w_per_m_k": [0.143, 0.176, 0.148], "by_temperature_w_per_m_k": {"100 K": 0.138, "150 K": 0.148, "200 K": 0.152, "250 K": 0.154, "300 K": 0.155, "400 K": 0.157, "500 K": 0.157, "600 K": 0.158}}, "run_times": ["r²SCAN+rVV10 relaxation, perturbation theory with a field and Allen–Feldman sums in our DFT code (103 atoms): 1,357 s on 16 vCPUs (AMD EPYC)."]}